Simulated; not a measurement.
{"formula": "Tl2TbHoS4", "space_group": "P2/m", "property": "relaxed structure and formation energy", "method": {"name": "r²SCAN+rVV10", "program": "our DFT code"}, "notes": ["A learned potential took the relaxation's first steps, and DFT finished it. No distortion of lower symmetry was looked for, except any that an order of spins or orbitals brings, so the crystal may be unstable against one.", "The values with spin–orbit coupling rest on a further run, with no atom moved. All the others leave it out. In our tests on six compounds, our DFT code and VASP differed by 0.01 eV per atom on average in the coupling's effect on the formation energy.", "The hull is built from a list of measured and predicted phases of these elements, in the same method. Most of those were relaxed by a learned potential and then loosely by DFT, which in a few left the potential's cell as it was.", "A label such as Tl1 counts that element's sites, in the structure's order.", "Our list of phases has no other structure of this formula, so none was compared.", "Tb and Ho are calculated as trivalent, with their 4f electrons held in the core, so those moments and levels are left out. Their PAW files are pslibrary's, regenerated with an added f projector that was set by agreement with VASP.", "Holding 4f in the core leaves false steps in formation energy from one lanthanide to the next. The energy above the hull mostly cancels these steps. A frozen 4f shell overstates the lanthanides' contraction. In our r²SCAN tests against measured cells, insulators' volumes were typically 2% too large with Pr or Nd and 1 to 2% too small with Dy to Tm, against 0.5% too large with Y, La or Lu.", "The gap in r²SCAN+rVV10 is typically 20 to 30% too narrow, by our tests.", "With spin–orbit coupling a gap in r²SCAN+rVV10 is usually too narrow, so it needn't be nearer the real one than the gap without.", "Its values with spin–orbit coupling are our DFT code's without it, plus the changes that VASP finds in r²SCAN, since our DFT code can't add it with our PAW files that hold 4f electrons in the core."], "structure": {"cell": {"a": 6.902, "b": 3.984, "c": 7.805, "beta": 107.14}, "sites": [["Tl", "1a", 0, 0, 0], ["Tl", "1e", 0.5, 0.5, 0], ["Tb", "1f", 0, 0.5, 0.5], ["Ho", "1g", 0.5, 0, 0.5], ["S", "2m", 0.2358, 0, 0.7004], ["S", "2n", 0.2691, 0.5, 0.3006]], "relaxed_in": "r²SCAN+rVV10", "before_relaxation": {"source": "a calculated one from the Alexandria database", "space_group": "P2/m", "cell": {"a": 6.983, "b": 4.031, "c": 7.871, "beta": 107.18}, "sites": [["Tl", "1a", 0, 0, 0], ["Tl", "1e", 0.5, 0.5, 0], ["Tb", "1f", 0, 0.5, 0.5], ["Ho", "1g", 0.5, 0, 0.5], ["S", "2m", 0.2347, 0, 0.6983], ["S", "2n", 0.2697, 0.5, 0.3026]]}}, "values": {"formation_energy_eV_per_atom": -1.737, "energy_above_hull_meV_per_atom": 0, "band_gap_eV": 1.68, "gap_is_direct": false, "least_direct_gap_eV": 1.91, "density_g_per_cm3": 6.97, "volume_Å3_per_atom": 25.64, "magnetic_order_without_4f_moments": "none", "formation_energy_with_spin_orbit_eV_per_atom": -1.701, "band_gap_with_spin_orbit_eV": 1.56, "least_direct_gap_with_spin_orbit_eV": 1.88, "dimensions_of_bonding": 3, "is_polar": false, "nearest_neighbours_Å": {"Ho–S": 2.73, "Tb–S": 2.75, "Tl–S": 3.2}, "neighbours": {"Tl1": "6 S at 3.22 Å [TlS₆ octahedron, angles 77 to 103°]", "Tl2": "6 S at 3.20 Å [TlS₆ octahedron, angles 76 to 104°]", "Tb": "6 S at 2.75 Å [TbS₆ octahedron, angles 86 to 94°]", "Ho": "6 S at 2.73 Å [HoS₆ octahedron, angles 86 to 94°]", "S1": "1 Ho at 2.73 Å, 2 Tb at 2.75 Å and 3 Tl (2 at 3.20 and 1 at 3.22 Å)", "S2": "2 Ho at 2.73 Å, 1 Tb at 2.75 Å and 3 Tl (1 at 3.20 and 2 at 3.22 Å)"}, "shortest_distances_of_other_pairs_Å": {"Tl–Tl": 3.98, "Tb–Tb": 3.98, "Ho–Ho": 3.98, "Tb–Ho": 3.98}, "lowest_mixture_of_other_formulas": [{"formula": "TlHoS2", "space_group": "R-3m", "share_of_atoms": 0.5, "formation_energy_eV_per_atom": -1.741, "structure_is_from": "the Materials Project"}, {"formula": "TlTbS2", "space_group": "R-3m", "share_of_atoms": 0.5, "formation_energy_eV_per_atom": -1.734, "structure_is_from": "the Materials Project"}], "energy_above_that_mixture_meV_per_atom": 0}, "notes_on_the_results": {"notes": ["Through its 6 S, Tl1 shares edges with 6 Tl, 4 Tb and 2 Ho, and corners with 6 Ho. Through its 6 S, Tl2 shares edges with 6 Tl, 2 Tb and 4 Ho, and corners with 6 Tb. Through its 6 S, Tb shares edges with 6 Tl, 2 Tb and 4 Ho, and corners with 6 Tl. Through its 6 S, Ho shares edges with 6 Tl, 4 Tb and 2 Ho, and corners with 6 Tl.", "The formation energy is relative to hcp Tl, hcp Tb (taken without spin, though weak 5d moments would lower that metal by about 20 meV per atom in r²SCAN with 4f frozen), hcp Ho (taken without spin, though weak 5d moments would lower that metal by about 20 meV per atom in r²SCAN with 4f frozen) and orthorhombic S₈.", "No moments survive from a start with parallel spins.", "The band gap is indirect, from the zone-boundary point k = (0, 0, 0.5) to the zone-boundary point k = (0.5, 0.5, −0.5). The least direct gap lies at the zone-boundary point k = (0, 0, 0.5). Here k is in the reciprocal axes of the conventional cell.", "In VASP's r²SCAN, the gap with spin–orbit coupling is 1.61 eV, against 1.73 eV without it. Its band edges weren't searched for again with spin–orbit coupling, so its gap with that may be too wide."], "on_the_method": {"known_error": "On compounds with a large volume per atom in our tests, it missed measured formation enthalpies by 0.06 eV per atom and volumes by 1.7% on average. Its competing phases and elements may have used any of our builds. Put on one zero, their energies agreed within 0.13 meV per atom in nine of ten, but about one magnetic run in fifty ended in another state."}}, "run_times": {"relaxation_and_ground_state": ["The learned potential PET-OMat, first guess at the structure, which DFT may not use (8 atoms): 9 s on 4 vCPUs (AMD EPYC).", "Our DFT code, r²SCAN+rVV10 single point (8 atoms, 50 k-points, spin-polarised): 13 s on 4 vCPUs (Intel Xeon).", "Our DFT code, r²SCAN+rVV10 relaxation (8 atoms, 50 k-points, 6 steps): 17 s on 4 vCPUs (Intel Xeon).", "Our DFT code, r²SCAN+rVV10 relaxation (8 atoms, 200 k-points, 5 steps): 15 s on 16 vCPUs (Intel Xeon).", "Our DFT code, r²SCAN+rVV10 single point with band energies (8 atoms, 50 k-points, bands at 116 k-points): 9 s on 16 vCPUs (Intel Xeon).", "Our DFT code, r²SCAN+rVV10 single point with band energies (8 atoms, 50 k-points, bands at 21 k-points): 11 s on 4 vCPUs (Intel Xeon)."]}}